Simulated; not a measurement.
{"formula": "RbSn2MoF8", "space_group": "P-1", "property": "relaxed structure and formation energy", "method": {"name": "r²SCAN+U (U = 2.7 eV on Mo)", "program": "dft", "known_error": "On oxides and halides with a U in our tests, it missed measured formation enthalpies by 0.03 eV per atom and volumes by 1% on average. Its competing phases and elements may have used any of our builds. Put on one zero, their energies agreed within 0.13 meV per atom in nine of ten, but about one magnetic run in fifty ended in another state."}, "notes": ["DFT took every step of the relaxation. No distortion of lower symmetry was looked for, except any that an order of spins or orbitals brings, so the crystal may be unstable against one.", "The values with spin–orbit coupling rest on a further run, with no atom moved and the spins started along c. All the others leave it out.", "The hull is built from a list of measured and predicted phases of these elements, in the same method. Most of those were relaxed by a learned potential and then loosely by DFT, which in a few left the potential's cell as it was.", "The energies of the metals with a U, and of O₂, F₂ and Cl₂, each have a shift that is fitted to measured formation enthalpies.", "In our tests on fluorides of Cr and Co, the method favoured the metal's higher valence by about 0.2 eV per metal atom, which bears on the energy above the hull.", "A label such as F1 counts that element's sites, in the structure's order.", "The formation energy is relative to bcc Rb, grey Sn, Mo's fitted energy and F₂'s fitted energy.", "Our list of phases has no other structure of this formula, so none was compared.", "Its gap is called direct or indirect in the zone of the magnetic cell, which is twice as large as the crystal's primitive cell and folds its bands.", "The gap in r²SCAN+U may be too narrow, but a U on Mo or W can also open a gap in a crystal that is really a metal.", "r²SCAN+U can choose the wrong magnetic order, or give one to a crystal that really has none."], "caution": "Some of these results are doubtful; see the notes after them.", "values": {"formation_energy_eV_per_atom": -2.632, "energy_above_hull_meV_per_atom": 42, "band_gap_eV": 3.69, "gap_is_direct": false, "least_direct_gap_eV": 3.78, "density_g_per_cm3": 4.49, "volume_Å3_per_atom": 17.6, "magnetic_order": "antiferromagnetic", "kind_of_order_is_decided_in_this_method": false, "net_moment_μB_per_formula_unit": 0.0, "formation_energy_with_spin_orbit_eV_per_atom": -2.626, "band_gap_with_spin_orbit_eV": 3.68, "dimensions_of_bonding": 3, "is_polar": false, "nearest_neighbours_Å": {"Mo–F": 2.05, "Sn–F": 2.16, "Rb–F": 2.71}, "neighbours": {"Rb": "8 F at 2.71 to 3.11 Å [2 more F at 3.69 Å]", "Sn": "5 F at 2.16 to 2.48 Å [1 more F at 2.91 Å]", "Mo": "6 F (2 at 2.05, 2 at 2.06 and 2 at 2.12 Å) [MoF₆ octahedron, angles 75 to 105°]", "F1 and F3": "1 Mo at 2.05 to 2.12 Å, 1 Sn at 2.16 to 2.41 Å (Mo–F–Sn 96 to 102°) and 1 Rb at 2.98 to 3.02 Å", "F2": "1 Mo at 2.06 Å, 1 Sn at 2.48 Å (Mo–F–Sn 122°) and 1 Rb at 3.11 Å", "F4": "2 Sn at 2.20 and 2.21 Å (113° apart) and 1 Rb at 2.71 Å"}, "shortest_distances_of_other_pairs_Å": {"Sn–Mo": 3.32, "Sn–Sn": 3.67, "Rb–Mo": 3.96, "Rb–Sn": 3.96}, "lowest_mixture_of_other_formulas": [{"formula": "RbSn2F5", "space_group": "P1", "share_of_atoms": 0.667, "formation_energy_eV_per_atom": -2.613, "structure_is_by_analogy": true}, {"formula": "MoF3", "space_group": "R-3c", "share_of_atoms": 0.333, "formation_energy_eV_per_atom": -2.795, "structure_is_from": "the Materials Project"}], "energy_above_that_mixture_meV_per_atom": 42, "lower_form_from_a_second_start": {"space_group": "P-1", "cell": {"a": 4.956, "b": 5.812, "c": 8.088, "alpha": 91.64, "beta": 115.82, "gamma": 91.71}, "sites": [["Rb", "1a", 0, 0, 0], ["Sn", "2i", 0.3919, 0.5225, 0.7438], ["Mo", "1b", 0, 0, 0.5], ["F", "2i", 0.0478, 0.2418, 0.7096], ["F", "2i", -0.0415, 0.6965, 0.6208], ["F", "2i", 0.4386, -0.066, 0.6649], ["F", "2i", 0.383, 0.6931, -0.029]]}}, "structure": {"cell": {"a": 5.045, "b": 5.921, "c": 7.916, "alpha": 97.29, "beta": 115.48, "gamma": 90.48}, "sites": [["Rb", "1a", 0, 0, 0], ["Sn", "2i", 0.4065, 0.4766, 0.7469], ["Mo", "1b", 0, 0, 0.5], ["F", "2i", 0.0309, 0.2676, 0.7139], ["F", "2i", -0.0065, 0.7276, 0.6359], ["F", "2i", 0.4435, 0.0763, 0.661], ["F", "2i", 0.368, 0.673, -0.0089]], "relaxed_in": "r²SCAN+U (U = 2.7 eV on Mo)", "before_relaxation": {"source": "a calculated one from the Alexandria database", "space_group": "P-1", "cell": {"a": 4.849, "b": 5.805, "c": 8.049, "alpha": 95.05, "beta": 101.71, "gamma": 97.54}, "sites": [["Rb", "1a", 0, 0, 0], ["Sn", "2i", 0.4471, 0.5023, 0.7534], ["Mo", "1b", 0, 0, 0.5], ["F", "2i", 0.0185, 0.27, 0.7065], ["F", "2i", 0.1118, 0.7812, 0.6893], ["F", "2i", 0.4061, 0.2027, 0.5362], ["F", "2i", 0.455, 0.7195, 0.0417]]}}, "notes_on_the_results": {"notes": ["A second start reached a lower form with another magnetic state, so the kind of order isn't decided.", "The lowest orders that were compared lie within 1 meV per magnetic atom of each other, so in this method the crystal would order only below about 10 K, if at all, unless other pairs of spins couple more strongly.", "The crystal's relaxation moved far from the starting structure.", "Through its 5 F, Sn shares edges with 1 Sn and 1 Mo, and a corner with 1 Mo. Through its 6 F, Mo shares edges with 2 Sn, and corners with 2 Sn. That count leaves out Rb.", "Started from a learned potential's guess instead, DFT relaxes the crystal into another form, with space group P-1 and 17.45 Å³ per atom, which is 4 meV per atom lower. That form is ferromagnetic, with moments of up to 1.73 μB within atomic spheres.", "Neighbours in that form: Rb has 10 F (6 at 2.72 to 2.92 and 4 at 3.41 to 3.42 Å). Sn has 5 F at 2.08 to 2.52 Å [1 more F at 2.92 Å]. Mo has 6 F (2 at 2.05, 2 at 2.09 and 2 at 2.10 Å) [MoF₆ octahedron, angles 78 to 102°]. F1 has 1 Mo at 2.10 Å, 1 Sn at 2.25 Å (Mo–F–Sn 111°) and 1 Rb at 2.86 Å. F2 has 1 Mo at 2.09 Å and 1 Sn at 2.23 Å (Mo–F–Sn 111°). F3 has 1 Mo at 2.05 Å, 1 Sn at 2.52 Å (Mo–F–Sn 102°) and 1 Rb at 2.92 Å. F4 has 2 Sn at 2.08 and 2.48 Å and 2 Rb at 2.72 and 3.41 Å. The shortest Sn–Mo distance is 3.56 Å, Sn–Sn 3.82 Å and Rb–Sn 3.85 Å.", "The other values and the later notes are of the crystal, and not of that form.", "Occupations of the d shells' natural orbitals, out of 1 for each spin, with U = 2.7 eV on Mo: Mo, majority 0.99 × 2, 0.98, 0.25, 0.22 and minority 0.22, 0.19, 0.10, 0.08 × 2."]}, "run_times": {"relaxation_and_ground_state": ["The learned potential PET-MAD, first guess at the structure, which DFT may not use (12 atoms): 14 s on 4 vCPUs (Intel Xeon).", "r²SCAN+U single point, 13 runs (12 atoms): from 11 s (32 k-points, light settings) to 19 s (48 k-points, spin-polarised) on 4 vCPUs (Intel Xeon), summing to 3.2 min.", "r²SCAN+U single point, 24 runs (spin-polarised): from 3 s (24 atoms, 18 k-points, light settings) to 32 s (24 atoms, 96 k-points) on 16 vCPUs, summing to 4.2 min.", "r²SCAN+U relaxation, 5 runs (12 atoms, spin-polarised): from 5 s (48 k-points, 2 steps) to 20 s (48 k-points, 10 steps) on 16 vCPUs, summing to 53 s.", "r²SCAN+U single point with band energies, 4 runs (24 atoms, spin-polarised): from 7 s (18 k-points, bands at 12 k-points) to 86 s (96 k-points, bands at 105 k-points) on 16 vCPUs, summing to 2.2 min.", "r²SCAN+U+SOC single point with band energies (24 atoms, 18 k-points, bands at 12 k-points): 38 s on 16 vCPUs (Intel Xeon).", "Together these used 2.3 vCPU-hours."]}}